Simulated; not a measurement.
{"fragment": "NH", "formula": "HN", "face": "C54-TiSi₂(111)", "about": "Part of a network of reactions for the thermal atomic layer deposition of TiSi2 on itself. The slab was cut from the crystal at rev-vdW-DF2's lattice (a = 4.805, b = 8.267, c = 8.541 Å), and is 6.9 Å thick, with its lowest 42% of atoms held and Si outermost. In rev-vdW-DF2 it had the lowest surface energy of 26 endings of 9 low-index faces that aren't polar, each in its smallest cell, at chemical potentials midway between those of the film's equilibria with its two neighbouring solids. In rev-vdW-DF2's tests of this slab with Cl, CO and an adatom, a finer k-mesh than the energies' moved an energy of adsorption by up to 0.01 eV (1.1%), a wider cell (where the site was the same) by 0.006 eV (0.5%), and more held layers by 0.04 eV (3.5%), where the percentages are of those energies' mean size. The film is taken to be this form of the crystal, though it may grow in another, or be amorphous.", "method": "Plane-wave PAW DFT. rev-vdW-DF2 made the structures and vibrations, from starts that learned potentials proposed, and r²SCAN+rVV10, optB88-vdW and RPBE are single points on those structures. optB88-vdW is close kin to rev-vdW-DF2, so their agreement shows little, and RPBE has no dispersion, so it binds large fragments too weakly. A star marks what is adsorbed. Each fragment is alone in its cell on a clean face, where a film that grows is crowded and rough. Energies are electronic, with no zero-point energy unless they say so. The slab is Ti24Si48, with its lowest 30 atoms held, in a cell of 1.36 nm² by 22.5 Å, with a dipole correction. Its k-mesh is 2×2 shifted for structures and 3×3 for energies, which are extrapolated from a Gaussian smearing of 0.2 eV. Each energy had a search for lower electronic states. rev-vdW-DF2's also tested for a magnet, and the other methods have spin only where it found one. Free molecules and solids were relaxed in rev-vdW-DF2 too, in cells and meshes of their own, and each method has one cutoff for them and the slab. Atoms count as bonded within 1.22 times the sum of their covalent radii plus 0.1 Å, and hollows of different stacking aren't told apart. Wavenumbers are with the slab held still, so by the reduced mass the stretch of a bond to one of its atoms is too low, by up to about half where that atom is much the lighter.", "search": "The learned potential PET-MAD relaxed 32 starts, which were made by docking it at random sites. It then tried 16 changes to the lowest. Another learned potential relaxed 48 more starts. DFT relaxed 5 of the proposed structures.", "known_errors": ["Against 9 binding energies of H, O and small molecules on Ru, Rh and Ir, derived from measurements, the mean absolute error was 0.33 eV (29% of the mean size) in rev-vdW-DF2, 0.49 (43%) in r²SCAN+rVV10, 0.33 (29%) in optB88-vdW and 0.29 (25%) in RPBE. In rev-vdW-DF2, all of them were too strong. RPBE's error is mostly that of NH₃ and two alkanes, which it binds too weakly or not at all. In rev-vdW-DF2, 7 differences between them of over 0.2 eV (0.61 on average) were 25% off, and 100% had the right sign. So rev-vdW-DF2 missed our pass mark (0.2 eV and 25%, with differences under 50% off and 85% right in sign). Trends between faces are barely tested. No measured case had a halogen, a precursor or a large ligand, or was on Mo or a compound.", "A random 75 early fragments were searched again, about three times as hard and from another seed. In rev-vdW-DF2 that found a state over 0.1 eV lower (3% of a mean formation energy) in 6 of them, by at most 0.8 eV. The larger ones among them had had about 50 to 65 starts on PET-MAD, where later ones have 112."], "formation_energy_eV": {"reaction": "NH3(g) → NH* + H2(g)", "rev-vdW-DF2": -0.49, "r²SCAN+rVV10": -0.44, "optB88-vdW": -0.54, "RPBE": 0.02, "range": "0.56 eV, 150% of their mean size (0.10 eV without RPBE)", "signs": "too near zero to tell"}, "in_rev-vdW-DF2": {"bonded": "N to 2 Si and 1 Ti", "bonds_to_the_slab_Å": {"N1–Si(s)": [1.78, 1.84], "N1–Ti(s)": [2.17]}, "own_bonds_Å": {"N1–H2": 1.02}, "bader_charge_e": -1.49, "bader_charges_e": {"N1": -1.89, "H2": 0.4}, "work_function_eV": {"clean": 4.68, "with_it": 4.43}, "d_band_centre_of_the_bonded_atoms_when_clean_eV": 1.13, "largest_move_of_a_slab_atom_Å": 0.39, "wavenumbers_cm-1": "320 485 580 619 900 3425", "poses_and_their_eV_above_it_on_the_structures_mesh": [["N to 2 Si and 1 Ti", 0.0], ["N to 1 Si and 2 Ti", 0.12], ["N to 1 Si and 3 Ti", 0.19], ["N to 1 Si and 1 Ti", 0.19], ["N to 2 Si and 2 Ti", 0.22]], "structure_Å": "N1 0.00 0.00 0.60; H2 -0.28 -0.14 1.57; Ti(s) 0.03 -1.50 -0.97; Si(s) -1.08 0.82 -0.65; Si(s) 1.61 0.57 0.10"}, "run_times": ["a search for a fragment's poses with the learned potential PET-MAD (74 atoms): 111 s on 16 vCPUs (AMD EPYC).", "relaxations with a learned potential, and not DFT (74 atoms): 3 s on one shared H100.", "rev-vdW-DF2 relaxation of a slab, 6 runs (72 to 74 atoms): 25 to 67 s each on 16 vCPUs (AMD EPYC).", "rev-vdW-DF2 single point on a slab, with a search for lower electronic states, 3 runs (72 to 74 atoms): 15 to 386 s each on 16 vCPUs (AMD EPYC).", "r²SCAN+rVV10 single point on a slab, with a search for lower electronic states, 2 runs (72 to 74 atoms): 68 to 139 s each on 16 vCPUs (AMD EPYC).", "optB88-vdW single point on a slab, with a search for lower electronic states, 2 runs (72 to 74 atoms): 23 to 47 s each on 16 vCPUs (AMD EPYC).", "RPBE single point on a slab, with a search for lower electronic states, 2 runs (72 to 74 atoms): 31 to 41 s each on 16 vCPUs (AMD EPYC).", "rev-vdW-DF2 force constants of an adsorbate by finite differences in the DFT code (74 atoms): 188 s on 16 vCPUs (AMD EPYC)."]}